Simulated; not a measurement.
{"title": "Infrared bands before and after a step. First ligand exchange, on α-cristobalite SiO₂(101) with 4.9 single silanols per nm²: Hf(MeCp)₂Me(OMe) binds at O–H and loses MeCp as MeCpH", "sort": "first ligand exchange", "process": "Steps of this sort occur in a precursor's half-cycle of atomic layer deposition. These molecules and this surface are one of many combinations that were calculated for comparison, and need not be a working process.", "equation": "O–H* + Hf(MeCp)₂Me(OMe) → O–Hf(MeCp)Me(OMe)* + MeCpH", "notation": "A star marks what is bound to the surface. MeCp is methylcyclopentadienyl, Me is methyl and OMe is methoxo.", "surface": "α-cristobalite SiO₂(101) with 4.9 single silanols per nm²", "molecules": ["Hf(MeCp)₂Me(OMe), methoxo(methyl)bis(methylcyclopentadienyl)hafnium", "MeCpH, 1-methylcyclopentadiene"], "series": [{"series": "on several surfaces: Hf(MeCp)₂Me(OMe) binds at X–H and loses MeCp as MeCpH", "what_changes": "the surface", "here": "α-cristobalite SiO₂(101) with 4.9 single silanols per nm²"}, {"series": "on α-cristobalite SiO₂(101) with 4.9 single silanols per nm²: M(MeCp)₂Me(OMe) binds at O–H and loses MeCp as MeCpH", "what_changes": "the central atom M", "here": "Hf"}, {"series": "on α-cristobalite SiO₂(101) with 4.9 single silanols per nm²: Hf(MeCp)₂Me(OMe) binds at O–H and loses L as HL", "what_changes": "which ligand L reacts", "here": "MeCp"}], "method": {"structures": "The slab was cut from the bulk crystal, with two sheets of tetrahedra. Its lowest layers are held at the bulk's places, and their cut bonds are capped with H. Its top was annealed with the learned potential PET-MAD-S 1.6, and r²SCAN+rVV10 then chose among several forms. The cell has r²SCAN+rVV10's own lattice constants. A learned potential (or in a few steps a rule) proposed the step's product, and r²SCAN+rVV10 in our DFT code relaxed it and the surface before the step. Lower forms may exist. The periodic cell is 12.86 by 12.86 Å at 99°, with about 10 Å of vacuum along z. For this record each method relaxed all but the 40 held atoms again, in that same cell, by our quasi-Newton optimiser on VASP's forces, to 0.015 eV/Å unless a doubt says otherwise.", "dft": "Plane-wave PAW DFT in VASP 6.6.1, with a cutoff of 520 eV, the Γ point alone, Gaussian smearing of 0.01 eV, a dipole correction, and no spin unless a note says so. A value is r²SCAN+rVV10's unless it names another method.", "vibrations": "Each method's force constants are from central differences of its forces, at ±0.03 Å, or ±0.015 Å for an H on C, N, O, F or another H. Only the atoms whose positions are listed move: the added and the reacting groups, some other groups whose bond to H the step stretches, shortens or turns, and some of the atoms that hold them. The others are held in place, and atoms that a translation of the slab relates share their constants.", "bands": "A band gathers nearby modes with one assignment, and gives their summed intensity and their mean wavenumber, weighted by the intensities of r²SCAN+rVV10's modes. Another method's modes, and those with every moving H replaced by D, are matched by overlap, and left out where that is poor. Modes under 300 cm⁻¹ aren't given, nor the slab's own, nor most that are dark because like groups move out of phase. A band's coupling is the kinetic energy that the held neighbours would have as free masses, as a share of its own. It's stated from 4%, where the band is less sure, and the band is left out from 8%, or from 30% for a ligand's own motion. Some that are given still lie among the slab's own phonons, and would mix with them.", "assignments": "Our code makes the assignments, by each bond's share of the potential energy and the bends' kinetic energies. Shares are rough for bends, and for bonds in a ring or a bridge, so a name with a share under half is unsure too. “On” lists a group's bonded neighbours, and a dash says nothing of a bond's order. Symmetric and antisymmetric compare a bridge's bonds to like atoms, and otherwise the like bonds of the atom that is named first. A skeletal bend changes the directions of the named atom's bonds to heavy atoms. Its share is scaled down above 1100 cm⁻¹, where such motion is mostly recoil. A group is called hydrogen-bonded if its H points towards a C, N, O or F within 2.2 Å, and weakly so within 2.6 Å. Those limits are 2.3 and 2.9 Å for a heavier chalcogen or halogen, and 1.8 and 2.05 Å for a hydride. A force constant is the Cartesian one between the bond's two atoms, along the bond, and not a valence one.", "intensities": "An intensity is the usual double-harmonic one, per mole of cells, for only the named directions of the field. The normal one is from the slope of the whole cell's dipole, so it includes the slab's screening, and is that for a field in the vacuum. That slope is found from the forces in fields of ±0.1 V/Å in PBEsol, and otherwise from the displacements. The in-plane one sums both directions, from PBEsol's Born charges by perturbation theory, with no dipole correction. These are rough on so few k-points, and what their sum misses zero by is taken off the slab's own heavy atoms. ", "anharmonicity": "“With anharmonicity” is an estimate for stretches of H, which takes each bond as a Morse oscillator whose exponent is from DFT's forces at ±0.06 Å, with one exponent for all of a carbon's H. It's rough for hydrogen-bonded groups."}, "known_errors": ["Against 27 measured bands of groups on oxides and nitrides, mostly as powders or films, r²SCAN+rVV10's wavenumbers (with anharmonicity for stretches of H, and otherwise harmonic) are a median 1.5% off, or 27 cm⁻¹, with 11 too high. 25 are within 6%, and the worst is 9% off. Of 24 differences of 20 cm⁻¹ or more between like bands, 19 have the right sign, and their median error is 60%. 2 more measured bands couldn't be matched with a calculated one. 1 hadn't finished, and couldn't turn the verdict. That missed our marks, which were a median of 2.5%, nine in ten within 6%, four signs in five, and differences to 50%.", "Intensities weren't checked on surfaces. In 21 measured bands of 8 small gases, r²SCAN+rVV10's are a median 18% off, and lie between 0.7 and 1.6 times the measured ones, which are themselves unsure by 10 to 20%.", "On 10 structures, letting one more shell of atoms move moved the bands above 1200 cm⁻¹ by a median of under 0.1% (at most 0.9%), and moved or split the lower ones by a median 0.7% (at most 7.4%). The former's intensities of over 10 km/mol changed by a median of under 1% (at most 87%).", "On 10 structures, a cutoff of 800 eV with finer grids (or on a metal a finer k-mesh and semicore shells) moved the bands above 1200 cm⁻¹ by a median 0.4% (at most 0.9%), and moved or split the lower ones by a median 0.2% (at most 2.1%). The former's intensities of over 10 km/mol changed by a median 3% (at most 25%).", "Wavenumbers are unscaled, and are for this one structure at rest, with its periodic images moving in phase. Overtones, Fermi resonances, line widths, temperature, other conformers and sites, and coupling to groups that are held are all left out."], "before_the_step": {"moving_atoms": "Si₃H₃O₃", "modes_given": "9 of 27", "bands": [{"assignment": "O–H stretch of weakly hydrogen-bonded OH on Si", "at": "O105 O106", "modes": 2, "harmonic_per_cm": {"r²SCAN+rVV10": 3773, "rev-vdW-DF2": 3622, "PBEsol": 3588}, "with_anharmonicity_per_cm": 3582, "harmonic_with_D_per_cm": 2747, "normal_intensity_km_per_mol": {"r²SCAN+rVV10": 8.9, "rev-vdW-DF2": 6.0, "PBEsol": 3.4}, "bond_Å": {"r²SCAN+rVV10": 0.964, "rev-vdW-DF2": 0.976, "PBEsol": 0.979}, "force_constant_eV_per_Å2": 48.9, "hydrogen_bond": "2.55 Å from H to O"}, {"assignment": "O–H stretch of weakly hydrogen-bonded OH on Si", "at": "O98", "modes": 1, "harmonic_per_cm": {"r²SCAN+rVV10": 3697, "rev-vdW-DF2": 3540, "PBEsol": 3493}, "with_anharmonicity_per_cm": 3500, "harmonic_with_D_per_cm": 2693, "bond_Å": {"r²SCAN+rVV10": 0.968, "rev-vdW-DF2": 0.981, "PBEsol": 0.984}, "force_constant_eV_per_Å2": 47.1, "hydrogen_bond": "2.30 Å from H to O"}, {"assignment": "bend of OH on Si", "at": "O98", "share_percent": 61, "mixed_with": "Si–O stretch of OH on Si (21%); motion of the slab's own bonds (17%)", "modes": 1, "harmonic_per_cm": {"r²SCAN+rVV10": 983, "rev-vdW-DF2": 976, "PBEsol": 991}}, {"assignment": "Si–O stretch of OH on Si", "at": "O98 O105 O106", "share_percent": 51, "mixed_with": "bend of OH on Si (29%); motion of the slab's own bonds (20%)", "modes": 5, "harmonic_per_cm": {"r²SCAN+rVV10": 915, "rev-vdW-DF2": 894, "PBEsol": 905}, "range_per_cm": [891, 957], "harmonic_with_D_per_cm": 873, "bond_Å": {"r²SCAN+rVV10": 1.63, "rev-vdW-DF2": 1.644, "PBEsol": 1.641}, "force_constant_eV_per_Å2": 26.4}], "strongest_left_out_for_their_coupling": ["torsion of OH on Si"]}, "after_the_step": {"moving_atoms": "HfSi₃C₈H₁₅O₄", "modes_given": "60 of 93", "bands": [{"assignment": "O–H stretch of weakly hydrogen-bonded OH on Si", "at": "O105", "modes": 1, "harmonic_per_cm": {"r²SCAN+rVV10": 3736, "rev-vdW-DF2": 3591, "PBEsol": 3588}, "with_anharmonicity_per_cm": 3540, "harmonic_with_D_per_cm": 2722, "normal_intensity_km_per_mol": {"r²SCAN+rVV10": 0.4, "rev-vdW-DF2": 0.1, "PBEsol": 0.1}, "bond_Å": {"r²SCAN+rVV10": 0.966, "rev-vdW-DF2": 0.977, "PBEsol": 0.978}, "force_constant_eV_per_Å2": 48.3, "hydrogen_bond": "2.40 Å from H to O"}, {"assignment": "O–H stretch of hydrogen-bonded OH on Si", "at": "O106", "modes": 1, "harmonic_per_cm": {"r²SCAN+rVV10": 3255, "rev-vdW-DF2": 3128, "PBEsol": 2976}, "with_anharmonicity_per_cm": 2969, "harmonic_with_D_per_cm": 2378, "bond_Å": {"r²SCAN+rVV10": 0.987, "rev-vdW-DF2": 0.999, "PBEsol": 1.01}, "force_constant_eV_per_Å2": 37.4, "hydrogen_bond": "1.70 Å from H to O"}, {"assignment": "C–H stretch of CH on two C and Hf", "at": "C127 C130 C131 C132", "modes": 4, "harmonic_per_cm": {"r²SCAN+rVV10": 3206, "rev-vdW-DF2": 3126, "PBEsol": 3131}, "range_per_cm": [3194, 3222], "with_anharmonicity_per_cm": 3081, "harmonic_with_D_per_cm": 2375, "normal_intensity_km_per_mol": {"r²SCAN+rVV10": 3.7, "rev-vdW-DF2": 24, "PBEsol": 4.4}, "in_plane_intensity_km_per_mol": {"PBEsol": 15}, "bond_Å": {"r²SCAN+rVV10": 1.082, "rev-vdW-DF2": 1.09, "PBEsol": 1.092}, "force_constant_eV_per_Å2": 33.4}, {"assignment": "antisymmetric C–H stretch of CH₃ on C", "at": "C129", "modes": 2, "harmonic_per_cm": {"r²SCAN+rVV10": 3090, "rev-vdW-DF2": 3007, "PBEsol": 3025}, "range_per_cm": [3076, 3103], "by_field_per_cm": {"normal": 3082, "in_plane": 3095}, "with_anharmonicity_per_cm": 2960, "harmonic_with_D_per_cm": 2288, "normal_intensity_km_per_mol": {"r²SCAN+rVV10": 5.9, "rev-vdW-DF2": 11, "PBEsol": 0.9}, "in_plane_intensity_km_per_mol": {"PBEsol": 11}, "bond_Å": {"r²SCAN+rVV10": 1.093, "rev-vdW-DF2": 1.102, "PBEsol": 1.103}, "force_constant_eV_per_Å2": 29.8}, {"assignment": "antisymmetric C–H stretch of CH₃ on Hf", "at": "C140", "modes": 2, "harmonic_per_cm": {"r²SCAN+rVV10": 3072, "rev-vdW-DF2": 2985, "PBEsol": 3008}, "range_per_cm": [3066, 3078], "with_anharmonicity_per_cm": 2942, "harmonic_with_D_per_cm": 2269, "normal_intensity_km_per_mol": {"r²SCAN+rVV10": 13, "rev-vdW-DF2": 5.1, "PBEsol": 14}, "in_plane_intensity_km_per_mol": {"PBEsol": 16}, "bond_Å": {"r²SCAN+rVV10": 1.097, "rev-vdW-DF2": 1.105, "PBEsol": 1.106}, "force_constant_eV_per_Å2": 29.5}, {"assignment": "antisymmetric C–H stretch of CH₃ on O", "at": "C144", "modes": 2, "harmonic_per_cm": {"r²SCAN+rVV10": 3069, "rev-vdW-DF2": 2986, "PBEsol": 2999}, "range_per_cm": [3058, 3077], "by_field_per_cm": {"normal": 3058, "in_plane": 3076}, "with_anharmonicity_per_cm": 2938, "harmonic_with_D_per_cm": 2277, "normal_intensity_km_per_mol": {"r²SCAN+rVV10": 17, "rev-vdW-DF2": 15, "PBEsol": 34}, "in_plane_intensity_km_per_mol": {"PBEsol": 19}, "bond_Å": {"r²SCAN+rVV10": 1.095, "rev-vdW-DF2": 1.104, "PBEsol": 1.105}, "force_constant_eV_per_Å2": 29.3}, {"assignment": "symmetric C–H stretch of CH₃ on C", "at": "C129", "modes": 1, "harmonic_per_cm": {"r²SCAN+rVV10": 3015, "rev-vdW-DF2": 2937, "PBEsol": 2948}, "with_anharmonicity_per_cm": 2885, "harmonic_with_D_per_cm": 2168, "normal_intensity_km_per_mol": {"r²SCAN+rVV10": 18, "rev-vdW-DF2": 18, "PBEsol": 13}, "in_plane_intensity_km_per_mol": {"PBEsol": 6.5}, "bond_Å": {"r²SCAN+rVV10": 1.094, "rev-vdW-DF2": 1.102, "PBEsol": 1.104}, "force_constant_eV_per_Å2": 29.6}, {"assignment": "symmetric C–H stretch of CH₃ on Hf", "at": "C140", "modes": 1, "harmonic_per_cm": {"r²SCAN+rVV10": 2987, "rev-vdW-DF2": 2910, "PBEsol": 2919}, "with_anharmonicity_per_cm": 2858, "harmonic_with_D_per_cm": 2143, "normal_intensity_km_per_mol": {"r²SCAN+rVV10": 0.0, "rev-vdW-DF2": 0.1, "PBEsol": 0.0}, "in_plane_intensity_km_per_mol": {"PBEsol": 5.2}, "bond_Å": {"r²SCAN+rVV10": 1.097, "rev-vdW-DF2": 1.105, "PBEsol": 1.107}, "force_constant_eV_per_Å2": 29.4}, {"assignment": "symmetric C–H stretch of CH₃ on O", "at": "C144", "modes": 1, "harmonic_per_cm": {"r²SCAN+rVV10": 2986, "rev-vdW-DF2": 2911, "PBEsol": 2915}, "with_anharmonicity_per_cm": 2855, "harmonic_with_D_per_cm": 2137, "normal_intensity_km_per_mol": {"r²SCAN+rVV10": 1.7, "rev-vdW-DF2": 3.8, "PBEsol": 43}, "in_plane_intensity_km_per_mol": {"PBEsol": 110}, "bond_Å": {"r²SCAN+rVV10": 1.095, "rev-vdW-DF2": 1.104, "PBEsol": 1.106}, "force_constant_eV_per_Å2": 29.2}, {"assignment": "C–C stretch of CH on two C and Hf", "at": "C127 C130", "share_percent": 37, "mixed_with": "bend of CH on two C and Hf (36%); C–C stretch of CH₃ on C (16%)", "modes": 1, "harmonic_per_cm": {"r²SCAN+rVV10": 1522, "rev-vdW-DF2": 1486, "PBEsol": 1494}, "harmonic_with_D_per_cm": 1477, "normal_intensity_km_per_mol": {"r²SCAN+rVV10": 2.4, "rev-vdW-DF2": 2.3, "PBEsol": 3.6}, "in_plane_intensity_km_per_mol": {"PBEsol": 3.4}, "bond_Å": {"r²SCAN+rVV10": 1.417, "rev-vdW-DF2": 1.423, "PBEsol": 1.42}, "force_constant_eV_per_Å2": 28.3}, {"assignment": "antisymmetric deformation of CH₃ on O", "at": "C144", "modes": 2, "harmonic_per_cm": {"r²SCAN+rVV10": 1484, "rev-vdW-DF2": 1439, "PBEsol": 1421}, "range_per_cm": [1481, 1488], "harmonic_with_D_per_cm": 1070, "normal_intensity_km_per_mol": {"r²SCAN+rVV10": 2.4, "rev-vdW-DF2": 1.0, "PBEsol": 3.5}, "in_plane_intensity_km_per_mol": {"PBEsol": 10}}, {"assignment": "antisymmetric deformation of CH₃ on C", "at": "C129", "share_percent": 75, "modes": 2, "harmonic_per_cm": {"r²SCAN+rVV10": 1484, "rev-vdW-DF2": 1441, "PBEsol": 1424}, "range_per_cm": [1470, 1493], "by_field_per_cm": {"normal": 1480, "in_plane": 1485}, "harmonic_with_D_per_cm": 1059, "normal_intensity_km_per_mol": {"r²SCAN+rVV10": 7.3, "rev-vdW-DF2": 7.2, "PBEsol": 6.1}, "in_plane_intensity_km_per_mol": {"PBEsol": 17}}, {"assignment": "umbrella of CH₃ on O", "at": "C144", "modes": 1, "harmonic_per_cm": {"r²SCAN+rVV10": 1466, "rev-vdW-DF2": 1423, "PBEsol": 1402}, "harmonic_with_D_per_cm": 1092, "normal_intensity_km_per_mol": {"r²SCAN+rVV10": 0.2, "rev-vdW-DF2": 0.5, "PBEsol": 0.3}, "in_plane_intensity_km_per_mol": {"PBEsol": 1.8}}, {"assignment": "bend of CH on two C and Hf", "at": "C131 C132", "share_percent": 39, "mixed_with": "C–C stretch of CH on two C and Hf (32%)", "modes": 2, "harmonic_per_cm": {"r²SCAN+rVV10": 1426, "rev-vdW-DF2": 1392, "PBEsol": 1397}, "range_per_cm": [1422, 1435], "normal_intensity_km_per_mol": {"r²SCAN+rVV10": 1.0, "rev-vdW-DF2": 0.4, "PBEsol": 0.6}, "in_plane_intensity_km_per_mol": {"PBEsol": 1.2}}, {"assignment": "antisymmetric deformation of CH₃ on Hf", "at": "C140", "share_percent": 63, "mixed_with": "bend of CH on two C and Hf (16%)", "modes": 2, "harmonic_per_cm": {"r²SCAN+rVV10": 1415, "rev-vdW-DF2": 1377, "PBEsol": 1352}, "range_per_cm": [1414, 1420], "harmonic_with_D_per_cm": 1026, "normal_intensity_km_per_mol": {"r²SCAN+rVV10": 1.6, "rev-vdW-DF2": 2.0, "PBEsol": 1.8}, "in_plane_intensity_km_per_mol": {"PBEsol": 6.7}}, {"assignment": "umbrella of CH₃ on C", "at": "C129", "modes": 1, "harmonic_per_cm": {"r²SCAN+rVV10": 1399, "rev-vdW-DF2": 1364, "PBEsol": 1340}, "normal_intensity_km_per_mol": {"r²SCAN+rVV10": 0.2, "rev-vdW-DF2": 0.2, "PBEsol": 1.0}, "in_plane_intensity_km_per_mol": {"PBEsol": 0.3}}, {"assignment": "C–C stretch of CH on two C and Hf", "at": "C127 C130", "share_percent": 66, "modes": 1, "harmonic_per_cm": {"r²SCAN+rVV10": 1380, "rev-vdW-DF2": 1349, "PBEsol": 1360}, "harmonic_with_D_per_cm": 1361, "normal_intensity_km_per_mol": {"r²SCAN+rVV10": 0.0, "rev-vdW-DF2": 0.0, "PBEsol": 1.1}, "in_plane_intensity_km_per_mol": {"PBEsol": 1.8}, "bond_Å": {"r²SCAN+rVV10": 1.418, "rev-vdW-DF2": 1.423, "PBEsol": 1.421}, "force_constant_eV_per_Å2": 28.1}, {"assignment": "bend of CH on two C and Hf", "at": "C127 C130 C131 C132", "share_percent": 50, "mixed_with": "C–C stretch of CH on two C and Hf (22%)", "modes": 2, "harmonic_per_cm": {"r²SCAN+rVV10": 1262, "rev-vdW-DF2": 1230, "PBEsol": 1225}, "normal_intensity_km_per_mol": {"r²SCAN+rVV10": 0.1, "rev-vdW-DF2": 0.2, "PBEsol": 0.1}, "in_plane_intensity_km_per_mol": {"PBEsol": 2.2}}, {"assignment": "rock of CH₃ on O", "at": "C144", "modes": 2, "harmonic_per_cm": {"r²SCAN+rVV10": 1182, "rev-vdW-DF2": 1146, "PBEsol": 1144}, "range_per_cm": [1172, 1184], "harmonic_with_D_per_cm": 914}, {"assignment": "umbrella of CH₃ on Hf", "at": "C140", "modes": 1, "harmonic_per_cm": {"r²SCAN+rVV10": 1165, "rev-vdW-DF2": 1142, "PBEsol": 1121}, "harmonic_with_D_per_cm": 912, "normal_intensity_km_per_mol": {"r²SCAN+rVV10": 1.0, "rev-vdW-DF2": 2.1, "PBEsol": 0.0}}, {"assignment": "O–C stretch of CH₃ on O", "at": "C144", "share_percent": 69, "modes": 1, "harmonic_per_cm": {"r²SCAN+rVV10": 1135, "rev-vdW-DF2": 1102, "PBEsol": 1119}, "harmonic_with_D_per_cm": 1135, "bond_Å": {"r²SCAN+rVV10": 1.412, "rev-vdW-DF2": 1.42, "PBEsol": 1.412}, "force_constant_eV_per_Å2": 21.2}, {"assignment": "bend of OH on Si", "at": "O106", "share_percent": 75, "modes": 1, "harmonic_per_cm": {"r²SCAN+rVV10": 1076, "rev-vdW-DF2": 1065, "PBEsol": 1093}, "harmonic_with_D_per_cm": 797}, {"assignment": "bend of CH on two C and Hf", "at": "C127 C130 C131 C132", "share_percent": 62, "mixed_with": "C–C stretch of CH on two C and Hf (27%)", "modes": 3, "harmonic_per_cm": {"r²SCAN+rVV10": 1074, "rev-vdW-DF2": 1045, "PBEsol": 1041}, "range_per_cm": [1059, 1101], "by_field_per_cm": {"normal": 1078, "in_plane": 1073}}, {"assignment": "Si–O stretch of O on Hf and Si", "at": "O98", "share_percent": 69, "mixed_with": "Hf–O stretch of O on Hf and Si (19%)", "modes": 1, "harmonic_per_cm": {"r²SCAN+rVV10": 1067, "rev-vdW-DF2": 1032, "PBEsol": 1043}, "harmonic_with_D_per_cm": 1065, "bond_Å": {"r²SCAN+rVV10": 1.598, "rev-vdW-DF2": 1.611, "PBEsol": 1.61}, "force_constant_eV_per_Å2": 27.6}, {"assignment": "rock of CH₃ on C", "at": "C129", "share_percent": 77, "modes": 1, "harmonic_per_cm": {"r²SCAN+rVV10": 1046, "rev-vdW-DF2": 1015, "PBEsol": 999}, "harmonic_with_D_per_cm": 862, "normal_intensity_km_per_mol": {"r²SCAN+rVV10": 1.4, "rev-vdW-DF2": 1.0, "PBEsol": 4.3}, "in_plane_intensity_km_per_mol": {"PBEsol": 0.7}}, {"assignment": "rock of CH₃ on C", "at": "C129", "share_percent": 66, "modes": 1, "harmonic_per_cm": {"r²SCAN+rVV10": 990, "rev-vdW-DF2": 964, "PBEsol": 951}, "harmonic_with_D_per_cm": 782, "normal_intensity_km_per_mol": {"r²SCAN+rVV10": 0.2, "rev-vdW-DF2": 0.2, "PBEsol": 0.1}, "in_plane_intensity_km_per_mol": {"PBEsol": 0.5}}, {"assignment": "bend of OH on Si", "at": "O105", "share_percent": 49, "mixed_with": "Si–O stretch of OH on Si (28%); motion of the slab's own bonds (19%)", "modes": 1, "harmonic_per_cm": {"r²SCAN+rVV10": 977, "rev-vdW-DF2": 965, "PBEsol": 962}}, {"assignment": "Si–O stretch of OH on Si", "at": "O106", "modes": 1, "harmonic_per_cm": {"r²SCAN+rVV10": 963, "rev-vdW-DF2": 928, "PBEsol": 944}, "harmonic_with_D_per_cm": 962, "bond_Å": {"r²SCAN+rVV10": 1.614, "rev-vdW-DF2": 1.628, "PBEsol": 1.624}, "force_constant_eV_per_Å2": 28.2}, {"assignment": "bend of CH on two C and Hf", "at": "C131 C132", "share_percent": 39, "mixed_with": "C–C stretch of CH on two C and Hf (20%); skeletal bend at Hf on six C and two O (16%)", "modes": 1, "harmonic_per_cm": {"r²SCAN+rVV10": 956, "rev-vdW-DF2": 929, "PBEsol": 930}, "normal_intensity_km_per_mol": {"r²SCAN+rVV10": 0.6, "rev-vdW-DF2": 0.4, "PBEsol": 1.3}, "in_plane_intensity_km_per_mol": {"PBEsol": 0.1}}, {"assignment": "bend of CH on two C and Hf", "at": "C131 C132", "modes": 1, "harmonic_per_cm": {"r²SCAN+rVV10": 913, "rev-vdW-DF2": 884, "PBEsol": 881}}, {"assignment": "Si–O stretch of OH on Si", "at": "O105", "share_percent": 54, "mixed_with": "bend of OH on Si (19%); motion of the slab's own bonds (16%)", "modes": 1, "harmonic_per_cm": {"r²SCAN+rVV10": 902, "rev-vdW-DF2": 878, "PBEsol": 890}, "bond_Å": {"r²SCAN+rVV10": 1.628, "rev-vdW-DF2": 1.64, "PBEsol": 1.635}, "force_constant_eV_per_Å2": 26.3}, {"assignment": "skeletal bend at CH on two C and Hf", "at": "C127 C130 C131", "share_percent": 48, "mixed_with": "bend of CH on two C and Hf (27%); skeletal bend at Hf on six C and two O (17%)", "modes": 1, "harmonic_per_cm": {"r²SCAN+rVV10": 872, "rev-vdW-DF2": 844, "PBEsol": 840}, "normal_intensity_km_per_mol": {"r²SCAN+rVV10": 0.6, "rev-vdW-DF2": 1.4, "PBEsol": 3.3}}, {"assignment": "bend of CH on two C and Hf", "at": "C127 C130 C132", "modes": 1, "harmonic_per_cm": {"r²SCAN+rVV10": 868, "rev-vdW-DF2": 840, "PBEsol": 837}, "harmonic_with_D_per_cm": 694}, {"assignment": "bend of CH on two C and Hf", "at": "C127 C130 C131 C132", "modes": 2, "harmonic_per_cm": {"r²SCAN+rVV10": 824, "rev-vdW-DF2": 798, "PBEsol": 796}, "range_per_cm": [812, 825], "harmonic_with_D_per_cm": 640}, {"assignment": "torsion of OH on Si", "at": "O106", "modes": 1, "harmonic_per_cm": {"r²SCAN+rVV10": 809, "rev-vdW-DF2": 795, "PBEsol": 867}, "harmonic_with_D_per_cm": 583, "normal_intensity_km_per_mol": {"r²SCAN+rVV10": 1.8, "rev-vdW-DF2": 6.3, "PBEsol": 8.0}}, {"assignment": "skeletal bend at C on three C and Hf", "at": "C128", "share_percent": 45, "mixed_with": "C–C stretch of CH₃ on C (19%)", "modes": 2, "harmonic_per_cm": {"r²SCAN+rVV10": 641, "rev-vdW-DF2": 621, "PBEsol": 626}, "range_per_cm": [639, 645], "harmonic_with_D_per_cm": 575, "normal_intensity_km_per_mol": {"r²SCAN+rVV10": 0.8, "rev-vdW-DF2": 0.8, "PBEsol": 1.1}}, {"assignment": "skeletal bend at CH on two C and Hf", "at": "C127 C130 C131", "share_percent": 72, "modes": 1, "harmonic_per_cm": {"r²SCAN+rVV10": 629, "rev-vdW-DF2": 605, "PBEsol": 610}, "harmonic_with_D_per_cm": 554, "normal_intensity_km_per_mol": {"r²SCAN+rVV10": 0.2, "rev-vdW-DF2": 0.2, "PBEsol": 0.3}, "in_plane_intensity_km_per_mol": {"PBEsol": 0.4}}, {"assignment": "rock of CH₃ on Hf", "at": "C140", "share_percent": 51, "mixed_with": "motion of the slab's own bonds (24%)", "coupling_percent": 13, "modes": 3, "harmonic_per_cm": {"r²SCAN+rVV10": 546, "rev-vdW-DF2": 539, "PBEsol": 530}, "range_per_cm": [529, 579], "by_field_per_cm": {"normal": 558, "in_plane": 543}}, {"assignment": "Hf–C stretch of CH₃ on Hf", "at": "C140", "share_percent": 64, "mixed_with": "Hf–O stretch of O on C and Hf (16%)", "modes": 1, "harmonic_per_cm": {"r²SCAN+rVV10": 487, "rev-vdW-DF2": 477, "PBEsol": 483}, "normal_intensity_km_per_mol": {"r²SCAN+rVV10": 0.2, "rev-vdW-DF2": 0.0, "PBEsol": 0.1}, "bond_Å": {"r²SCAN+rVV10": 2.211, "rev-vdW-DF2": 2.222, "PBEsol": 2.207}, "force_constant_eV_per_Å2": 10.2}, {"assignment": "Hf–O stretch of O on C and Hf", "at": "O145", "share_percent": 61, "mixed_with": "Hf–C stretch of CH₃ on Hf (20%)", "modes": 1, "harmonic_per_cm": {"r²SCAN+rVV10": 468, "rev-vdW-DF2": 457, "PBEsol": 460}, "harmonic_with_D_per_cm": 417, "bond_Å": {"r²SCAN+rVV10": 1.949, "rev-vdW-DF2": 1.959, "PBEsol": 1.957}, "force_constant_eV_per_Å2": 19.6}, {"assignment": "skeletal bend at CH on two C and Hf", "at": "C127 C130", "share_percent": 25, "mixed_with": "skeletal bend at C on three C and Hf (22%); Hf–C stretch of CH on two C and Hf (19%)", "modes": 1, "harmonic_per_cm": {"r²SCAN+rVV10": 357, "rev-vdW-DF2": 343, "PBEsol": 347}, "harmonic_with_D_per_cm": 328}, {"assignment": "skeletal bend at C on three C and Hf", "at": "C128", "share_percent": 39, "mixed_with": "skeletal bend at Hf on six C and two O (20%); skeletal bend at CH on two C and Hf (17%)", "modes": 1, "harmonic_per_cm": {"r²SCAN+rVV10": 336, "rev-vdW-DF2": 325, "PBEsol": 321}, "harmonic_with_D_per_cm": 294, "normal_intensity_km_per_mol": {"r²SCAN+rVV10": 0.0, "rev-vdW-DF2": 0.0, "PBEsol": 0.0}, "in_plane_intensity_km_per_mol": {"PBEsol": 1.8}}], "strongest_left_out_for_their_coupling": ["torsion of OH on Si", "skeletal bend at Hf on six C and two O"]}, "difference_spectrum": {"about": "r²SCAN+rVV10's harmonic spectrum of the moving groups alone, after the step less before, for a field along the normal, with Gaussian lines 20 cm⁻¹ wide at half height. These are its largest peaks above 1020 cm⁻¹ that come from the bands given, each as the km/mol of one line of the same height. A band that only shifts makes a loss beside a gain, though one of the two can be too low or too weak to be listed. Gases aren't included. Nor are any groups that were held, whose intensities can change by as much or more, as an adsorbate screens or turns them.", "peaks": [{"per_cm": 3773, "mostly": "O–H stretch of weakly hydrogen-bonded OH on Si"}, {"per_cm": 3697, "mostly": "O–H stretch of weakly hydrogen-bonded OH on Si"}, {"per_cm": 3255, "mostly": "O–H stretch of hydrogen-bonded OH on Si"}, {"per_cm": 3195, "gain": 1.9, "mostly": "C–H stretch of CH on two C and Hf"}, {"per_cm": 3062, "gain": 22, "mostly": "antisymmetric C–H stretch of CH₃ on O"}, {"per_cm": 3015, "mostly": "symmetric C–H stretch of CH₃ on C"}, {"per_cm": 1522, "gain": 2.4, "mostly": "C–C stretch of CH on two C and Hf"}, {"per_cm": 1474, "gain": 5.7, "mostly": "antisymmetric deformation of CH₃ on C"}, {"per_cm": 1418, "mostly": "antisymmetric deformation of CH₃ on Hf"}, {"per_cm": 1183, "mostly": "rock of CH₃ on O"}, {"per_cm": 1135, "mostly": "O–C stretch of CH₃ on O"}, {"per_cm": 1067, "mostly": "Si–O stretch of O on Hf and Si"}], "held_groups": "By PBEsol's forces in fields of ±0.1 V/Å, and with each bond as a local mode, the held bonds' stretches' summed normal intensity goes from 35 to 37 km/mol for 5 O–H."}, "run_times": ["r²SCAN+rVV10 relaxation in VASP, after a rough warm-up in PBEsol, 2 runs (112 to 134 atoms): 509 to 2,797 s each on 32 vCPUs (AMD EPYC).", "r²SCAN+rVV10 force constants and dipole derivatives by finite differences in VASP, after a rough warm-up in PBEsol, 13 runs (112 to 134 atoms): 931 to 9,102 s each on 32 vCPUs (AMD EPYC, Intel Xeon).", "rev-vdW-DF2 relaxation in VASP, after a rough warm-up in PBEsol, 2 runs (112 to 134 atoms): 1,349 to 2,973 s each on 16 vCPUs (AMD EPYC).", "rev-vdW-DF2 force constants and dipole derivatives by finite differences in VASP, after a rough warm-up in PBEsol, 9 runs (112 to 134 atoms): 891 to 10,128 s each on 16 vCPUs (AMD EPYC).", "PBEsol relaxation in VASP, after a rough warm-up in PBEsol, 2 runs (112 to 134 atoms): 649 to 2,057 s each on 16 vCPUs (AMD EPYC).", "PBEsol force constants and dipole derivatives by finite differences in VASP, after a rough warm-up in PBEsol, 9 runs (112 to 134 atoms): 567 to 6,299 s each on 16 vCPUs (AMD EPYC).", "PBEsol Born charges by perturbation theory in VASP, after a rough warm-up in PBEsol, 2 runs (112 to 134 atoms): 2,656 to 4,813 s each on 16 vCPUs (AMD EPYC, Intel Xeon).", "PBEsol forces in two fields along the normal in VASP, after a rough warm-up in PBEsol, 2 runs (112 to 134 atoms): 276 to 311 s each on 16 vCPUs (AMD EPYC)."]}